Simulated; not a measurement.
{"formula": "TiCuSi", "space_group": "Pnma", "property": "surface energy and work function", "of": {"face": "(1 0 0)", "termination": "Ti, with Cu at 0.85 Å beneath it as cut"}, "method": {"name": "r²SCAN on a slab", "program": "dft", "known_error": "In our r²SCAN tests, work functions were 0.2 eV too low on average and up to 0.7 (37 faces of 16 crystals), and five elements' mean surface energies within 21% of measurement; compounds' are untested."}, "notes": ["The surface stress is rough: in our test on one face of a metal, it went from 0.8 to 1.9 N/m with the mesh and the thickness.", "The cut breaks 22.7 Ti–Cu (2.77 to 2.86 Å), 15.1 Ti–Si (2.62 Å), 15.1 Ti–Ti (3.21 to 3.22 Å), 7.6 Cu–Cu (2.85 Å) and 7.6 Cu–Si (2.41 Å) bonds per nm², for the two new faces together.", "The slab is bare and stoichiometric. A learned potential (PET-OMat) chose its cut and starting positions, from which r²SCAN relaxed it. A reconstruction may have been missed, and no other thickness was tried."], "values": {"surface_energy_J_per_m2": 2.38, "work_function_eV": 2.85, "tensile_surface_stress_averaged_over_directions_N_per_m": -0.9, "outer_atoms_move_out_from_slab_middle_A": {"Ti": -0.29}}, "structure": {"cell": {"a": 6.17, "b": 3.732, "c": 7.082}, "sites": [["Ti", "4c", 0.0174, 0.25, 0.1842], ["Cu", "4c", 0.1559, 0.25, 0.5688], ["Si", "4c", 0.2689, 0.25, 0.885]], "relaxed_in": "r²SCAN", "starting_structure": "a calculated one from the Materials Project", "slab": {"atoms": 24, "thickness_A": 12.3, "surface_cell": {"a": 3.73, "b": 7.08, "gamma": 90.0}}}, "ground_state": {"method": "r²SCAN", "program": "dft", "energy_above_hull_meV_per_atom": 0, "magnetic_order": "none"}, "run_times": {"this_property": ["The learned potential PET-OMat, first guess at the structure, which DFT may not use (12 atoms): 7 s on 4 vCPUs (Intel Xeon).", "The learned potential PET-OMat, screening and relaxations of candidate slabs, 3 runs (at most 112 atoms): from 53 s (1 face) to 3.9 min (13 faces) on 16 vCPUs, summing to 5.9 min.", "r²SCAN relaxation in a fixed cell (60 atoms, 24 k-points, cell with vacuum, 5 steps): 5 s on one H100 GPU.", "r²SCAN single point, 2 runs: 61 s (12 atoms, 1,344 k-points) and 2.9 min (60 atoms, 48 k-points, cell with vacuum) on 4 vCPUs.", "r²SCAN relaxation in a fixed cell, 3 runs (24 atoms, 60 k-points, cell with vacuum): from 19 s to 51 s (both of those: 5 steps) on 16 vCPUs, summing to 95 s.", "r²SCAN single point, 5 runs: from 31 s (24 atoms, 120 k-points, cell with vacuum) to 68 s (24 atoms, 135 k-points, cell with vacuum) on 16 vCPUs (Intel Xeon), summing to 3.4 min.", "Together these used 3.2 vCPU-hours and 5 s of an H100.", "These runs were for 4 cuts of its faces together."]}}